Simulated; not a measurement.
{"formula": "WTe2", "space_group": "P-6m2", "property": "Seebeck coefficient against doping and temperature", "of": {"carriers": "holes"}, "method": {"name": "Boltzmann equation at a constant relaxation time, on r²SCAN's bands with spin–orbit coupling and without rVV10", "program": "The DFT code and BoltzTraP2 26.3.1", "known_error": "In our tests on 18 doped crystals with gaps under 1 eV in r²SCAN, it missed 76 measured coefficients by 24 μV/K in the median, and nine in ten by under 100. Our checks add no k-points between the lines that a note describes, so a value can occasionally be off by several times what they show, above all where many bands cross near an edge, as in a supercell."}, "notes": ["Each mass is that of one parabolic band with as many holes and the same conductivity or Seebeck coefficient. Those are of the holes alone, and count the undoped crystal's own among them.", "While one sign of carrier conducts, the coefficient depends on how the relaxation time changes with energy, and not on its length. The second set of values has scattering in proportion to the density of states, which in doped crystals missed measurements by more, nearly always falling short, and sometimes had the wrong sign.", "The highest power factor is sought among the dopings of 10¹⁷ to 10²¹ per cm³ that give the coefficient the carriers' own sign, and leave the Fermi level within 0.5 eV of the gap.", "Doping only moves the Fermi level in the static crystal's bands, which is crude at 10²¹ per cm³. Phonon drag and polarons are left out, and whether the crystal can be so doped or so heated isn't calculated.", "The remaining notes are on the crystal's structure and ground state.", "Without spin–orbit coupling, a narrow gap in r²SCAN+rVV10 of a compound of Sb, Te, Hg or Tl can be too wide as well as too narrow.", "With spin–orbit coupling a gap in r²SCAN+rVV10 is usually too narrow, so it needn't be nearer the real one than the gap without."], "caution": "Some of these results are doubtful; see the notes after them.", "values": {"net_doping_per_cm3": [1e+18, 1e+19, 1e+20, 1e+21], "seebeck_coefficient_microvolt_per_K": {"300 K": [465, 274, 110, 28], "600 K": [559, 368, 183, 60], "900 K": [72, 396, 238, 95]}, "seebeck_coefficient_with_scattering_by_density_of_states_microvolt_per_K": {"300 K": [384, 196, 66, 0], "600 K": [490, 296, 118, 0], "900 K": [320, 344, 164, 16]}, "seebeck_coefficient_by_axis_microvolt_per_K": {"a": {"300 K": [468, 276, 110, 27], "600 K": [561, 369, 183, 58], "900 K": [104, 399, 238, 94]}, "c": {"300 K": [383, 194, 60, 150], "600 K": [473, 320, 166, 144], "900 K": [-499, 214, 264, 157]}}, "conductivity_over_relaxation_time_1e18_per_ohm_m_s": {"300 K": [0.054, 0.53, 4.7, 23], "600 K": [0.043, 0.43, 3.9, 22], "900 K": [0.11, 0.35, 3.1, 20]}, "conductivity_over_relaxation_time_by_axis_1e18_per_ohm_m_s": {"a": {"300 K": [0.079, 0.78, 6.9, 34], "600 K": [0.064, 0.63, 5.8, 32], "900 K": [0.16, 0.52, 4.7, 30]}, "c": {"300 K": [0.0046, 0.039, 0.17, 0.79], "600 K": [0.0021, 0.02, 0.14, 1.2], "900 K": [0.018, 0.018, 0.13, 1.2]}}, "undoped_seebeck_coefficient_microvolt_per_K": {"600 K": -89, "900 K": -109}, "undoped_seebeck_coefficient_with_scattering_by_density_of_states_microvolt_per_K": {"600 K": 390, "900 K": 231}, "undoped_seebeck_coefficient_by_axis_microvolt_per_K": {"a": {"600 K": -35, "900 K": -75}, "c": {"600 K": -732, "900 K": -563}}, "undoped_conductivity_over_relaxation_time_1e18_per_ohm_m_s": {"600 K": 0.0048, "900 K": 0.11}, "undoped_conductivity_over_relaxation_time_by_axis_1e18_per_ohm_m_s": {"a": {"600 K": 0.0066, "900 K": 0.15}, "c": {"600 K": 0.0011, "900 K": 0.023}}, "undoped_carriers_of_each_sign_per_cm3": {"600 K": 5.4e+16, "900 K": 1.5e+18}, "fermi_level_below_the_valence_band_top_eV": {"300 K": [-0.07, -0.01, 0.09, 0.3], "600 K": [-0.21, -0.09, 0.05, 0.29], "900 K": [-0.32, -0.2, -0.01, 0.26]}, "conductivity_mass_in_electron_masses": {"300 K": [0.52, 0.53, 0.6, 1.2], "600 K": [0.65, 0.66, 0.73, 1.3], "900 K": [0.83, 0.84, 0.9, 1.4]}, "seebeck_mass_in_electron_masses": {"300 K": [0.8, 0.83, 0.87, 0.93], "600 K": [0.87, 0.87, 0.89, 1.0], "900 K": [0.94, 0.94, 0.96, 1.1]}, "highest_power_factor_over_relaxation_time_1e10_W_per_m_K2_s": {"300 K": 6.0, "600 K": 13, "900 K": 21}, "doping_at_that_power_factor_per_cm3": {"300 K": 6e+19, "600 K": 1e+20, "900 K": 3e+20}, "seebeck_coefficient_at_that_power_factor_microvolt_per_K": {"300 K": 145, "600 K": 161, "900 K": 158}, "gap_of_these_bands_eV": 0.78}, "structure": {"cell": {"a": 3.538, "c": 22.061}, "sites": [["W", "1a", 0, 0, 0], ["W", "2h", "1/3", "2/3", 0.3222], ["Te", "2g", 0, 0, 0.2406], ["Te", "2g", 0, 0, 0.4038], ["Te", "2h", "1/3", "2/3", 0.0816]], "relaxed_in": "r²SCAN+rVV10", "starting_structure": "a calculated one from the Alexandria database"}, "ground_state": {"method": "r²SCAN+rVV10", "program": "dft", "energy_above_hull_meV_per_atom": 42, "magnetic_order": "none"}, "notes_on_the_results": {"notes": ["The undoped crystal's own electrons and holes change the coefficient by 10 μV/K or more up to 10¹⁹ per cm³ at 900 K, and the second set's often at heavier doping and lower temperature too. Those values hang on the gap, and on giving electrons and holes the same relaxation time. r²SCAN usually makes a gap too narrow. HSE06 gives these bands a gap of 0.97 eV.", "The bands have a gap of 0.78 eV, against a gap of 1.04 eV without spin–orbit coupling.", "The sums count the calculated bands' states within 1.2 eV of the band edges, with BoltzTraP2's limit on the Fermi function's argument (fd._FD_XMAX) set to 60. For the second set, our script finds the mean squared velocity at each energy in bins of 0.005 meV, on up to eight randomly shifted k-meshes.", "BoltzTraP2 interpolated the bands from 360 k-points that symmetry leaves distinct, and misses further points near the edges by about 1 meV. The crystal's lattice planes lie up to 22.1 Å apart, so each k-point near a band edge was put on a line of 16 across the zone, at right angles to those planes. As a check, the sums were repeated with lines of half as many, and with a Fourier series that is smoother from one line to the next, each time with other random shifts. That changes the given tables of Seebeck coefficients and conductivities by 4% or less, with a coefficient's size taken as at least 86 μV/K and at most 500.", "The undoped values hang on the gap, and the coefficient above all on the assumption that electrons and holes have the same relaxation time. At 600 and 900 K the two sets disagree even in its sign, so the bands alone don't settle it. At 600 K they hold only for a perfect crystal, since a real one's defects can outnumber so few carriers. At 300 K so few carriers cross the gap that they aren't given.", "The values without an axis are for grains of all orientations side by side. It can conduct under 5% as well along c as it does at best, so the coefficient there is of little use, and a few carriers of the other sign can set it.", "The remaining notes are on the crystal's structure and ground state.", "The crystal lies 42 meV per atom above another structure of this formula, one from the Materials Project in space group Pmn2_1."]}, "run_times": {"this_property": ["r²SCAN single point, 2 runs (9 atoms): 8 s (49 k-points) and 22 s (242 k-points) on 4 vCPUs (AMD EPYC).", "r²SCAN single point with band energies, 3 runs (9 atoms, 49 k-points): from 12 s (bands at 14 k-points) to 23 s (bands at 39 k-points) on 4 vCPUs (AMD EPYC), summing to 49 s.", "r²SCAN+SOC single point with band energies, 3 runs (9 atoms, 49 k-points): from 9 s (bands at 18 k-points) to 19 s (bands at 81 k-points) on 16 vCPUs (AMD EPYC), summing to 38 s.", "r²SCAN+SOC single point with band energies, 2 runs (9 atoms, 49 k-points): 4.0 min (bands at 134 k-points) and 4.2 min (bands at 133 k-points) on 4 vCPUs (Intel Xeon).", "BoltzTraP2, band interpolation and Boltzmann transport, 3 runs (9 atoms, 26 bands): from 37 s (200 irreducible k-points) to 96 s (360 irreducible k-points) on 4 vCPUs (AMD EPYC), summing to 3.4 min.", "Together these used 62 vCPU-minutes."]}}